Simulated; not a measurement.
{"formula": "Au2Ga2SeS3", "space_group": "C2", "property": "dielectric response", "method": {"name": "r²SCAN perturbation theory, at 0 K", "program": "dft", "known_error": "In our tests against measurements, in r²SCAN, electronic permittivities over 5, in transition metals' compounds, were typically 16% too high (12 crystals)."}, "notes": ["The indices and the reflectance, at normal incidence, hold well below the gap and above the vibrations, and the polarisability is by Clausius and Mossotti's relation. A single permittivity is a mean over directions, and the single index and the reflectance follow from the mean electronic permittivity. The principal indices are listed lowest first, and the birefringence is their spread.", "Tensors have x along a and y in the plane of a and b, and a Born tensor is that of the atom at its site's listed position, with a row for each direction of the field. An element's sites are numbered in the structure's order.", "The listed frequencies are harmonic, at Γ and transverse, with each degenerate set given once, and a negative one is imaginary. Stability away from Γ wasn't calculated.", "The values leave out spin–orbit coupling.", "The remaining notes are on the crystal's structure and ground state.", "The gap in r²SCAN is typically 20 to 30% too narrow, by our tests."], "caution": "Some of these results are doubtful; see the notes after them.", "structure": {"cell": {"a": 11.55, "b": 5.893, "c": 5.973, "beta": 118.02}, "sites": [["Au", "4c", 0.1381, 0, 0.9111], ["Ga", "4c", 0.1252, 0.6485, 0.3645], ["Se", "2a", 0, 0.4197, 0], ["S", "2b", 0, 0.8687, 0.5], ["S", "4c", 0.2265, 0.3803, 0.6779]], "relaxed_in": "r²SCAN", "starting_structure": "a calculated one from the Open Quantum Materials Database"}, "values": {"static_permittivity": null, "electronic_permittivity": 7.57, "ionic_permittivity": null, "refractive_index": 2.75, "principal_refractive_indices": [2.502, 2.699, 3.026], "birefringence": 0.525, "reflectance_below_the_gap": 0.218, "electronic_polarisability_Å3_per_formula_unit": 29.4, "static_permittivity_tensor": null, "electronic_permittivity_tensor": [[6.28, 0, 0.25], [0, 7.29, 0], [0.25, 0, 9.14]], "born_charges_e": [{"site": "Au", "mean": 0.71, "tensor": [[0.49, -0.09, 0.02], [-0.18, 1.05, -0.06], [0, 0.07, 0.61]]}, {"site": "Ga", "mean": 2.84, "tensor": [[2.63, -0.33, 0.14], [0.16, 2.9, -0.18], [-0.13, -0.15, 2.98]]}, {"site": "Se", "mean": -1.84, "tensor": [[-1.16, 0, -0.3], [0, -1.83, 0], [-0.28, 0, -2.54]]}, {"site": "S1", "mean": -1.57, "tensor": [[-2.02, 0, 0.45], [0, -1.56, 0], [0.66, 0, -1.13]]}, {"site": "S2", "mean": -1.85, "tensor": [[-1.53, 0.45, -0.23], [0.68, -2.25, 0.42], [-0.06, 0.66, -1.75]]}], "infrared_active_frequencies_cm-1": [-12, 34, 59, 61, 82, 89, 98, 125, 132, 146, 212, 238, 245, 251, 293, 312, 337, 339, 350, 368, 377], "permittivity_that_each_adds": null, "other_optical_frequencies_cm-1": [], "highest_polar_longitudinal_frequency_cm-1": 384}, "ground_state": {"method": "r²SCAN", "program": "dft", "energy_above_hull_meV_per_atom": 100, "magnetic_order": "none"}, "notes_on_the_results": {"notes": ["The static permittivity is too unsure to count as a result. A polar vibration, at 12i cm⁻¹, is too near zero to tell whether the crystal would distort, since for such a vibration a real frequency under 20 cm⁻¹ can't be told from an imaginary one. From the electrons and the real vibrations alone, the static permittivity would be 10.8 along b, and from 9.27 to 11.5 in the plane of a and c, with a mean of 10.5.", "The lowest optical vibration's kinetic energy is 92% Au, and the highest one's 95% S.", "The remaining notes are on the crystal's structure and ground state.", "The crystal's relaxation moved far from the starting structure."]}, "run_times": {"this_property": ["r²SCAN DFPT Γ-point phonons, permittivity and Born charges with their ground state (8 atoms, 96 k-points, 216-point k-mesh for the density and further k-points of its own for the field's response): 49 s on 16 vCPUs (AMD EPYC).", "r²SCAN DFPT Γ-point phonons with their ground state (8 atoms, 300 k-points): 92 s on 16 vCPUs (Intel Xeon).", "Together these used 38 vCPU-minutes."]}}